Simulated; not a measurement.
{"formula": "Ca5Pd2", "space_group": "C2/c", "property": "vacancy", "of": {"defect": "Ca vacancy", "site": ["Ca", "8f", 0.2163, 0.079, 0.3201], "charge": 0}, "method": {"name": "r²SCAN supercell, relaxed in a fixed cell", "program": "dft", "known_error": "In 25 pure metals the vacancy's energy was 0.3 eV from the measured one on average and up to 1.1 eV off; no alloy or metallic compound was checked, and of magnetic compounds only two oxides, whose O vacancies were 0.3 and 0.9 eV too high."}, "notes": ["It is in a supercell of 56 atoms that repeats every 10.2 Å.", "In the compound the chemical potential of Ca is at most its element's, and wherever it is lower, the vacancy costs less by as much.", "An element's sites are numbered in the order in which the structure lists them."], "structure": {"cell": {"a": 16.54, "b": 6.696, "c": 7.668, "beta": 97.27}, "sites": [["Ca", "4e", 0, 0.0743, 0.25], ["Ca", "8f", 0.091, 0.3943, 0.9169], ["Ca", "8f", 0.2163, 0.079, 0.3201], ["Pd", "8f", 0.1109, 0.2099, 0.5818]], "relaxed_in": "r²SCAN", "starting_structure": "a calculated one from the Materials Project"}, "values": {"formation_energy_with_its_atom_put_in_its_element_eV": 1.51, "the_same_with_no_atom_moved_eV": 1.82, "element_as": "fcc Ca (space group Fm-3m)", "change_of_net_moment_muB": 0.0}, "ground_state": {"method": "r²SCAN", "program": "dft", "energy_above_hull_meV_per_atom": 0, "magnetic_order": "none"}, "notes_on_the_results": {"notes": ["Of the sites that DFT relaxed, the cheapest is Ca3.", "Relaxing moves the nearest atoms: 3 Pd by 0.06 to 0.35 Å outwards.", "A learned potential (PET-OMat) gave DFT its first guesses, and found no other low minimum by pushing the atoms around this vacancy. From the undistorted crystal, DFT reached the same energy. Also relaxed: Ca2, 0.11 eV higher (its largest move is Ca's 0.25 Å); Ca1, 0.21 eV higher (its largest move is Ca's 0.27 Å). Part of that comparison is only on the relaxation's coarser k-points."]}, "run_times": {"this_property": ["The learned potential PET-OMat, relaxations of a supercell with a vacancy (55 atoms, 3 defect positions): 67 s on 16 vCPUs (AMD EPYC).", "r²SCAN relaxation in a fixed cell, 5 runs (12 k-points, 4 steps): from 56 s (55 atoms) to 91 s (56 atoms) on 16 vCPUs (AMD EPYC), summing to 6.3 min.", "r²SCAN single point, 14 runs: from 26 s (14 atoms, 384 k-points) to 6.0 min (55 atoms, 12 k-points, spin-polarised) on 16 vCPUs (AMD EPYC), summing to 41 min.", "r²SCAN single point (14 atoms, 48 k-points): 39 s on 4 vCPUs (AMD EPYC).", "Together these used 13 vCPU-hours.", "Its runs, timed or not, include those on the perfect crystal, but not any shared ones behind its element's energy."]}}